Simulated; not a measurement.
{"series": "CCHO* → HCO* + C*, on the clean faces of conductors", "what_changes": "the face", "about": "These values are gathered from the members' own records, and the series may have further members that aren't given here. A pair of members is compared in the methods that have both. The methods disagree on it if two put it in opposite orders, each by more than any stated margin, and it's otherwise too close to tell if one is within that margin. Signs are counted likewise. A percentage is null where the mean size is within the margin. Agreement between methods doesn't show that they're right.", "quantities": [{"quantity": "the reaction's energy, in eV", "methods_and_checks": ["Plane-wave PAW DFT. rev-vdW-DF2 made the structures and vibrations, from starts that learned potentials proposed, and r²SCAN+rVV10, optB88-vdW and RPBE are single points on those structures. optB88-vdW is close kin to rev-vdW-DF2, so their agreement shows little, and RPBE has no dispersion, so it binds large fragments too weakly. A star marks what is adsorbed. Each fragment is alone in its cell on a clean face, where a film that grows is crowded and rough. Energies are electronic, with no zero-point energy unless they say so. Against 9 binding energies of H, O and small molecules on Ru, Rh and Ir, derived from measurements, the mean absolute error was 0.33 eV (29% of the mean size) in rev-vdW-DF2, 0.49 (43%) in r²SCAN+rVV10, 0.33 (29%) in optB88-vdW and 0.29 (25%) in RPBE. In rev-vdW-DF2, all of them were too strong. RPBE's error is mostly that of NH₃ and two alkanes, which it binds too weakly or not at all. In rev-vdW-DF2, 7 differences between them of over 0.2 eV (0.61 on average) were 25% off, and 100% had the right sign. So rev-vdW-DF2 missed our pass mark (0.2 eV and 25%, with differences under 50% off and 85% right in sign). Trends between faces are barely tested. No measured case had a halogen, a precursor or a large ligand, or was on Mo or a compound."], "members": [{"member": "Ir(111)", "rev-vdW-DF2": -0.1, "r²SCAN+rVV10": -0.31, "optB88-vdW": -0.05, "RPBE": 0.2}, {"member": "Ru(0001)", "rev-vdW-DF2": -0.06, "r²SCAN+rVV10": -0.18, "optB88-vdW": -0.03, "RPBE": 0.01}], "agreement": {"margin": 0.05, "all methods but RPBE": {"on_each_member's_sign": {"agree": 0, "disagree": 0, "too_close_to_tell": 2}, "on_each_pair's_order": {"agree": 0, "disagree": 0, "too_close_to_tell": 1}}, "all methods": {"on_each_member's_sign": {"agree": 0, "disagree": 1, "too_close_to_tell": 1}, "on_each_pair's_order": {"agree": 0, "disagree": 1}}, "r²SCAN+rVV10 against rev-vdW-DF2": {"on_each_member's_sign": {"agree": 2, "disagree": 0}, "on_each_pair's_order": {"agree": 0, "disagree": 0, "too_close_to_tell": 1}, "mean_difference": -0.165, "mean_absolute_difference_as_percent_of_the_mean_size": 206.2, "mean_absolute_difference_in_changes_between_members_as_percent_of_their_mean_size": null}, "optB88-vdW against rev-vdW-DF2": {"on_each_member's_sign": {"agree": 0, "disagree": 0, "too_close_to_tell": 2}, "on_each_pair's_order": {"agree": 0, "disagree": 0, "too_close_to_tell": 1}, "mean_difference": 0.04, "mean_absolute_difference_as_percent_of_the_mean_size": 50.0, "mean_absolute_difference_in_changes_between_members_as_percent_of_their_mean_size": null}, "RPBE against rev-vdW-DF2": {"on_each_member's_sign": {"agree": 0, "disagree": 1, "too_close_to_tell": 1}, "on_each_pair's_order": {"agree": 0, "disagree": 0, "too_close_to_tell": 1}, "mean_difference": 0.185, "mean_absolute_difference_as_percent_of_the_mean_size": 231.3, "mean_absolute_difference_in_changes_between_members_as_percent_of_their_mean_size": null}}}, {"quantity": "the barrier, as the rise from the reactants to the highest of them, the top and the products, in eV", "methods_and_checks": ["Plane-wave PAW DFT. rev-vdW-DF2 made the structures and vibrations, from starts that learned potentials proposed, and r²SCAN+rVV10, optB88-vdW and RPBE are single points on those structures. optB88-vdW is close kin to rev-vdW-DF2, so their agreement shows little, and RPBE has no dispersion, so it binds large fragments too weakly. A star marks what is adsorbed. Each fragment is alone in its cell on a clean face, where a film that grows is crowded and rough. Energies are electronic, with no zero-point energy unless they say so. Against 15 barriers of small molecules on Ru, Rh, Ir and NiAl, derived from measurements (three are those of functionals that match molecular beams, one of them RPBE), the mean absolute error was 0.41 eV (46% of the mean size) in rev-vdW-DF2, 0.50 (55%) in r²SCAN+rVV10, 0.35 (39%) in optB88-vdW and 0.16 (18%) in RPBE. On average rev-vdW-DF2 put the 7 from the gas 0.56 eV (77%) too low, the 5 splittings on the surface 0.29 eV (31%) too low and the 3 recombinations 0.28 eV (22%) too high. In rev-vdW-DF2, 29 differences between them of over 0.2 eV (0.87 on average) were 58% off, and 86% had the right sign. So rev-vdW-DF2 missed our pass mark (0.2 eV and 25%, with differences under 50% off and 85% right in sign). RPBE met it. Trends between faces are barely tested. No measured case had a halogen, a precursor or a large ligand, or was on Mo or a silicide."], "members": [{"member": "Ir(111)", "rev-vdW-DF2": 0.67, "r²SCAN+rVV10": 0.54, "optB88-vdW": 0.74, "RPBE": 0.99}, {"member": "Ru(0001)", "rev-vdW-DF2": 0.55, "r²SCAN+rVV10": 0.52, "optB88-vdW": 0.56, "RPBE": 0.55}], "agreement": {"margin": 0.05, "all methods but RPBE": {"on_each_member's_sign": {"agree": 2, "disagree": 0}, "on_each_pair's_order": {"agree": 0, "disagree": 0, "too_close_to_tell": 1}}, "all methods": {"on_each_member's_sign": {"agree": 2, "disagree": 0}, "on_each_pair's_order": {"agree": 0, "disagree": 0, "too_close_to_tell": 1}}, "r²SCAN+rVV10 against rev-vdW-DF2": {"on_each_member's_sign": {"agree": 2, "disagree": 0}, "on_each_pair's_order": {"agree": 0, "disagree": 0, "too_close_to_tell": 1}, "mean_difference": -0.08, "mean_absolute_difference_as_percent_of_the_mean_size": 13.1, "mean_absolute_difference_in_changes_between_members_as_percent_of_their_mean_size": 83.3}, "optB88-vdW against rev-vdW-DF2": {"on_each_member's_sign": {"agree": 2, "disagree": 0}, "on_each_pair's_order": {"agree": 1, "disagree": 0}, "mean_difference": 0.04, "mean_absolute_difference_as_percent_of_the_mean_size": 6.6, "mean_absolute_difference_in_changes_between_members_as_percent_of_their_mean_size": 50.0}, "RPBE against rev-vdW-DF2": {"on_each_member's_sign": {"agree": 2, "disagree": 0}, "on_each_pair's_order": {"agree": 1, "disagree": 0}, "mean_difference": 0.16, "mean_absolute_difference_as_percent_of_the_mean_size": 26.2, "mean_absolute_difference_in_changes_between_members_as_percent_of_their_mean_size": 266.7}}}]}